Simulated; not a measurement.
{"formula": "CrSi", "space_group": "P2_13", "property": "relaxed structure and ground state", "method": {"name": "optB86b-vdW", "program": "VASP 6.6.1", "in_general": "The crystal is relaxed with density functional theory in VASP, a plane-wave PAW code, using optB86b-vdW, a nonlocal van der Waals functional, with spin. DFT starts from a learned potential's guess (PET-MAD or PET-OMat) where that lies near the starting structure, and from the starting structure too where the guess goes far. A few collinear magnetic orders are tried wherever a moment survives, and the relaxation keeps the starting symmetry unless such an order lowers it. All this is at 0 K, for perfectly ordered crystals, without zero-point energy, spin–orbit coupling or a Hubbard U. VASP gives the energies, forces and stresses, and our own optimiser moves the atoms and the cell, with the stress corrected for the finite cutoff."}, "notes": ["This is the lowest state found from 14 collinear starts."], "values": {"volume_Å3_per_atom": 11.99, "density_g_per_cm3": 5.55, "formation_energy_eV_per_atom": -0.264, "band_gap_eV": 0.0, "magnetic_order": "none"}, "structure": {"cell": {"a": 4.578}, "sites": [["Cr", "4a", 0.1124, 0.1124, 0.1124], ["Si", "4a", 0.4025, 0.4025, 0.4025]], "relaxed_in": "optB86b-vdW", "starting_structure": "a measured one from the Crystallography Open Database", "before_relaxation": {"space_group": "P2_13", "cell": {"a": 4.62}, "sites": [["Cr", "4a", 0.114, 0.114, 0.114], ["Si", "4a", 0.404, 0.404, 0.404]]}}, "measured": ["Measured at an unlisted temperature: a = 4.620 Å (Arkiv foer Kemi, Mineralogi och Geologi, A 11, 1, 1934; COD 1010034). Cells that old were often given in kX units, and so may be 0.2% too short. The relaxed volume is 2.7% smaller. In the measured cell, the relaxed fractional coordinates put every atom within 0.02 Å of its measured place."], "notes_on_the_results": {"notes": ["Relaxed CrSi: space group P2_13, 8 atoms in the primitive cell, 11.99 Å³ per atom, 5.55 g/cm³", "Neighbours: Cr has 7 Si (1 at 2.30, 3 at 2.42 and 3 at 2.55 Å) and 6 Cr at 2.81 Å. Si has 7 Cr (1 at 2.30, 3 at 2.42 and 3 at 2.55 Å). The shortest Si–Si distance is 2.83 Å.", "Formation energy: −0.264 eV per atom, from antiferromagnetic bcc Cr (space group Im-3m) and Si (space group Fd-3m).", "Magnetism: no moments.", "Band gap (optB86b-vdW): none, so it is a metal. The density of states at the Fermi level, averaged over about 0.1 eV, is 1.10 per eV per atom."]}, "run_times": {"this_calculation": ["VASP, optB86b-vdW single point, 15 runs (8 atoms): from 12 s (250 k-points, light settings) to 2.7 min (250 k-points, spin-polarised, light settings) on 16 vCPUs (AMD EPYC), summing to 17 min.", "VASP, optB86b-vdW single point, 9 runs (16 atoms, spin-polarised, light settings): from 2.4 min (5×5×5 k-mesh) to 6.3 min (128 k-points) on 32 vCPUs, summing to 34 min.", "The learned potential PET-OMat, finite-difference Hessian to precondition DFT's relaxation, 4 runs (8 atoms): 8 to 11 s each on 4 vCPUs (Intel Xeon), summing to 36 s.", "VASP, optB86b-vdW relaxation, 4 runs (8 atoms, 250 k-points, spin-polarised): from 94 s (3 steps) to 4.6 min (6 steps) on 16 vCPUs, summing to 14 min.", "VASP, optB86b-vdW single point with band energies (8 atoms, 432 k-points, bands at 69 k-points): 54 s on 16 vCPUs (AMD EPYC).", "Together these used 27 vCPU-hours."]}}